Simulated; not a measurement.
{"guest": "Si", "face": "Cu(100)", "about": "Si in place of Cu, from the face inwards. That bears on whether it gathers at the face of a growing film of Cu, or is buried in it.", "method": "Plane-wave PAW DFT in VASP 6.6.1, with its usual datasets at 450 eV. rev-vdW-DF2 made the structures, from the proposals of the learned potential PET-MAD. RPBE, BEEF-vdW and r²SCAN+rVV10 are single points on those, with all lengths scaled to each one's own lattice. The face is an ideal one, in a small cell with no other defect, and energies are electronic unless they say otherwise. The slab is Cu63, 10.8 Å thick with its lowest 18 atoms held, in a cell of 0.59 nm² by 24.3 Å. Its k-mesh is 3×3 for structures and 7×7 for energies, which are extrapolated from a Gaussian smearing of 0.2 eV, and have a dipole correction. The slab's runs have no spin, and each state was tested for a magnet from one start in rev-vdW-DF2. Against rev-vdW-DF2's, lengths are +2.0% in RPBE, +1.6% in BEEF-vdW, -1.0% in r²SCAN+rVV10. The guest is counted from solid Si, and the atom that it replaces from solid Cu.", "search": "One Cu atom was replaced in each of 4 of its planes. At each site, PET-MAD relaxed 32 starts up to 1.5 Å off the site, and DFT the lowest one or two that stayed within 2.4 Å of it and left the other atoms on theirs. Any structure in which whole planes of the film had slid was set aside, even if lower, since these values are for the unfaulted film. The guest may be lower between the atoms, on top of the face, or where a neighbour has filled the site, none of which is sought here, and nor is any barrier.", "known_errors": ["Our check against measurements, mostly quoted ones, had only lone atoms in pure metals, with no halogen and only two on a lattice site. It added the interstitials' zero-point energies. For the deepest H's energy against the enthalpy of solution in the bulk, in 14 cases (H), rev-vdW-DF2 was off by a mean 0.11 eV (24% of their mean size), and by 21% in the changes between them, which met our mark. The first figure is 42% in RPBE, 52% in BEEF-vdW and 23% in r²SCAN+rVV10. For the face's state against the deepest, beside the enthalpy of segregation, in 15 cases (C, S, Si and H), rev-vdW-DF2 was off by a mean 0.29 eV (23% of their mean size), and by 56% in the changes between them, which missed our mark. The first figure is 25% in RPBE, 25% in BEEF-vdW and 30% in r²SCAN+rVV10. Those on a lattice site were off by 0.70 eV (50%) and 0.75 eV (79%), against measurements that we had marked beforehand as weak.", "In random samples, the differences between a case's states and tops moved by a mean 0.01 eV (1% of their mean size) and at most 0.10 eV, in 174 cases, with two more k-points each way in rev-vdW-DF2. Lone atoms' formation energies then moved by a mean 0.01 eV (1% of their mean size) and at most 0.14 eV, in 171 cases. The Bader charges' grid wasn't tested.", "Our DFT code, a second code with its own datasets, differed on the energies between states and tops by a mean 0.02 eV (1% of their mean size) and at most 0.14 eV, in 122 cases, and in r²SCAN+rVV10 by a mean 0.02 eV (1% of their mean size) and at most 0.15 eV, in 122 cases. It didn't repeat the formation energies.", "On lattice sites, a larger slab moved those differences in rev-vdW-DF2 by a mean 0.11 eV (13% of their mean size) and at most 0.53 eV, in 18 cases, and the formation energies by a mean 0.09 eV (5% of their mean size) and at most 0.59 eV, in 20 cases.", "Between the atoms, a larger slab moved those differences in rev-vdW-DF2 by a mean 0.08 eV (4% of their mean size) and at most 0.37 eV, in 9 cases, and the formation energies by a mean 0.05 eV (4% of their mean size) and at most 0.20 eV, in 9 cases.", "With three times the starts, on the same potential, 1 of 119 states and 1 of 15 tops were new or over 0.05 eV lower."], "sites": [{"site_under_the_outermost_atoms_Å": 0.0, "the_guest_lies": "in the site", "formation_energy_eV": {"rev-vdW-DF2": -0.43, "RPBE": -0.33, "BEEF-vdW": -0.23, "r²SCAN+rVV10": -0.59, "range": "0.36 eV, 91% of their mean size", "signs": "agree"}, "energy_over_that_at_5.4_Å_eV": {"rev-vdW-DF2": -0.16, "RPBE": -0.08, "BEEF-vdW": -0.03, "r²SCAN+rVV10": -0.25, "range": "0.22 eV, 169% of their mean size", "signs": "too near zero to tell"}, "in_rev-vdW-DF2": {"move_off_the_site_Å": 0.01, "height_over_the_clean_face's_outermost_atoms_Å": 0.01, "nearest_neighbours_Å": {"Cu": [2.51, 2.51, 2.51, 2.51, 2.52, 2.52, 2.52, 2.52]}, "bader_charge_e": 0.06, "largest_move_of_a_film_atom_Å": 0.08, "it_and_its_neighbours_Å": "Si 0.00 0.00 0.01; Cu 2.51 0.00 0.06; Cu 0.00 2.51 0.06; Cu 0.00 -2.51 0.06; Cu -2.51 0.00 0.06; Cu -1.27 1.28 -1.74; Cu -1.27 -1.27 -1.75; Cu 1.28 1.28 -1.74; Cu 1.28 -1.27 -1.75"}}, {"site_under_the_outermost_atoms_Å": 1.8, "the_guest_lies": "in the site", "formation_energy_eV": {"rev-vdW-DF2": -0.15, "RPBE": -0.14, "BEEF-vdW": -0.06, "r²SCAN+rVV10": -0.23, "range": "0.17 eV, 117% of their mean size", "signs": "agree"}, "energy_over_that_at_5.4_Å_eV": {"rev-vdW-DF2": 0.12, "RPBE": 0.1, "BEEF-vdW": 0.14, "r²SCAN+rVV10": 0.11, "range": "0.04 eV, 34% of their mean size", "signs": "agree"}, "in_rev-vdW-DF2": {"move_off_the_site_Å": 0.02, "height_over_the_clean_face's_outermost_atoms_Å": -1.73, "nearest_neighbours_Å": {"Cu": [2.51, 2.51, 2.51, 2.51, 2.54, 2.54, 2.54, 2.54, 2.56, 2.56, 2.56, 2.56]}, "bader_charge_e": 0.19, "largest_move_of_a_film_atom_Å": 0.05, "it_and_its_neighbours_Å": "Si 0.00 0.00 -1.73; Cu 1.28 1.28 0.01; Cu -1.28 -1.28 0.01; Cu -1.28 1.28 0.01; Cu 1.28 -1.28 0.01; Cu 1.27 1.27 -3.52; Cu -1.27 1.27 -3.52; Cu -1.27 -1.27 -3.52; Cu 1.27 -1.27 -3.52; Cu 0.00 2.56 -1.73; Cu 2.56 0.00 -1.73; Cu 0.00 -2.56 -1.73; Cu -2.56 0.00 -1.73"}}, {"site_under_the_outermost_atoms_Å": 3.6, "the_guest_lies": "in the site", "formation_energy_eV": {"rev-vdW-DF2": -0.26, "RPBE": -0.24, "BEEF-vdW": -0.2, "r²SCAN+rVV10": -0.32, "range": "0.12 eV, 47% of their mean size", "signs": "agree"}, "energy_over_that_at_5.4_Å_eV": {"rev-vdW-DF2": 0.01, "RPBE": 0.01, "BEEF-vdW": 0.0, "r²SCAN+rVV10": 0.02, "range": "0.02 eV, of values near zero", "signs": "too near zero to tell"}, "in_rev-vdW-DF2": {"move_off_the_site_Å": 0.02, "height_over_the_clean_face's_outermost_atoms_Å": -3.54, "nearest_neighbours_Å": {"Cu": [2.54, 2.54, 2.54, 2.54, 2.55, 2.55, 2.55, 2.55, 2.55, 2.55, 2.55, 2.56]}, "bader_charge_e": 0.14, "largest_move_of_a_film_atom_Å": 0.08, "it_and_its_neighbours_Å": "Si 0.00 0.00 -3.54; Cu 1.27 1.27 -5.34; Cu -1.27 -1.27 -5.34; Cu 1.27 -1.27 -5.34; Cu -1.27 1.27 -5.34; Cu 0.00 2.55 -3.53; Cu -2.55 0.00 -3.53; Cu 2.55 0.00 -3.53; Cu 0.00 -2.55 -3.53; Cu 1.27 1.27 -1.72; Cu -1.27 -1.27 -1.72; Cu 1.27 -1.27 -1.72; Cu -1.27 1.27 -1.72"}}, {"site_under_the_outermost_atoms_Å": 5.4, "the_guest_lies": "in the site", "formation_energy_eV": {"rev-vdW-DF2": -0.27, "RPBE": -0.24, "BEEF-vdW": -0.2, "r²SCAN+rVV10": -0.34, "range": "0.14 eV, 53% of their mean size", "signs": "agree"}, "in_rev-vdW-DF2": {"move_off_the_site_Å": 0.01, "height_over_the_clean_face's_outermost_atoms_Å": -5.35, "nearest_neighbours_Å": {"Cu": [2.55, 2.55, 2.55, 2.55, 2.55, 2.55, 2.55, 2.55, 2.55, 2.55, 2.55, 2.55]}, "bader_charge_e": 0.14, "largest_move_of_a_film_atom_Å": 0.05, "it_and_its_neighbours_Å": "Si 0.00 0.00 -5.35; Cu -1.27 1.27 -3.55; Cu 1.27 1.27 -3.55; Cu 1.27 -1.27 -3.55; Cu -1.27 -1.27 -3.55; Cu -1.27 1.27 -7.15; Cu 1.27 1.27 -7.15; Cu 1.27 -1.28 -7.15; Cu -1.27 -1.28 -7.15; Cu 0.00 2.55 -5.35; Cu 2.55 0.00 -5.35; Cu -2.55 0.00 -5.35; Cu 0.00 -2.55 -5.35"}}], "run_times": ["rev-vdW-DF2 single points on a crystal at several volumes in VASP, 2 runs (1 to 2 atoms): 395 to 406 s each on 16 vCPUs (AMD EPYC).", "RPBE single points on a crystal at several volumes in VASP, 2 runs (1 to 2 atoms): 23 to 24 s each on 16 vCPUs (AMD EPYC).", "BEEF-vdW single points on a crystal at several volumes in VASP, 2 runs (1 to 2 atoms): 333 to 395 s each on 16 vCPUs (AMD EPYC).", "r²SCAN+rVV10 single points on a crystal at several volumes in VASP, 2 runs (1 to 2 atoms): 81 to 367 s each on 16 vCPUs (AMD EPYC).", "a search with the learned potential PET-MAD, 5 runs (63 atoms): 53 to 72 s each on 16 vCPUs (AMD EPYC).", "rev-vdW-DF2 relaxation of a slab in VASP, with the learned potential PET-MAD choosing the steps, 6 runs (63 atoms): 699 to 1,108 s each on 16 vCPUs (AMD EPYC, Intel Xeon).", "rev-vdW-DF2 single point on a slab in VASP, with Bader's charges by critic2, 5 runs (63 atoms): 1,053 to 1,570 s each on 16 vCPUs (AMD EPYC, Intel Xeon).", "RPBE, BEEF-vdW and r²SCAN+rVV10 single points on a slab in VASP, 5 runs (63 atoms): 4,808 to 10,371 s each on 16 vCPUs (AMD EPYC, Intel Xeon).", "rev-vdW-DF2 test for spin in VASP, 5 runs (63 atoms): 1,311 to 1,705 s each on 16 vCPUs (AMD EPYC)."]}